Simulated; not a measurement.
{"formula": "Sc4GeN3", "space_group": "P6_3/mmc", "property": "electric field gradients and quadrupole couplings", "method": {"name": "r²SCAN", "program": "dft", "known_error": "In our tests on 74 crystals, 83 quadrupole couplings of various elements lay typically 10% from the measured ones, and within 25% four times in five, though small ones can be far off."}, "notes": ["The gradients are for atoms at rest. Vzz is the tensor's principal value of largest size. A coupling is the size of eQVzz/h, for the isotope's tabulated quadrupole moment Q (Stone, IAEA, INDC(NDS)-0833, 2021). A site's number counts its element's sites in the structure's order."], "caution": "Some of these results are doubtful; see the notes after them.", "values": {"sites": {"Sc1": {"Vzz_1e21_V_per_m2": 0.58, "asymmetry": 0.0, "Vzz_axis": "along c", "isotope": "45Sc", "quadrupole_coupling_size_MHz": 3.08, "highest_NQR_line_MHz": 0.661}, "Sc2": {"Vzz_1e21_V_per_m2": 0.06, "asymmetry": 0.0, "Vzz_axis": "along c", "isotope": "45Sc", "quadrupole_coupling_size_MHz": 0.338, "highest_NQR_line_MHz": 0.073}, "Ge": {"Vzz_1e21_V_per_m2": -23.6, "asymmetry": 0.0, "isotope": "73Ge", "quadrupole_coupling_size_MHz": 112, "highest_NQR_line_MHz": 18.6}, "N1": {"Vzz_1e21_V_per_m2": 0.3, "asymmetry": 0.0, "isotope": "14N", "quadrupole_coupling_size_MHz": 0.149, "highest_NQR_line_MHz": 0.111}, "N2": {"Vzz_1e21_V_per_m2": 0.29, "asymmetry": 0.0, "isotope": "14N", "quadrupole_coupling_size_MHz": 0.145, "highest_NQR_line_MHz": 0.109}}}, "structure": {"cell": {"a": 3.212, "c": 23.861}, "sites": [["Sc", "4e", 0, 0, 0.1584], ["Sc", "4f", "1/3", "2/3", 0.0528], ["Ge", "2c", "1/3", "2/3", 0.25], ["N", "2a", 0, 0, 0], ["N", "4f", "1/3", "2/3", 0.6106]], "relaxed_in": "r²SCAN", "starting_structure": "a calculated one from the Open Quantum Materials Database"}, "ground_state": {"method": "r²SCAN", "program": "dft", "energy_above_hull_meV_per_atom": 31, "magnetic_order": "none"}, "notes_on_the_results": {"notes": ["At Ge, N1 and N2, a coarser mesh of k-points may change the gradient by up to a quarter, or by 0.04 × 10²¹ V/m² where it is small."]}, "run_times": {"this_property": ["r²SCAN single point with electric field gradients (16 atoms, 1,200 k-points): 7 s on 16 vCPUs (AMD EPYC).", "r²SCAN single point with electric field gradients (16 atoms, 675 k-points): 22 s on 4 vCPUs (AMD EPYC).", "Together these used 3.3 vCPU-minutes."]}}